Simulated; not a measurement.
{"series": "A free film of monoclinic (P2₁/c) Hf0.5Zr0.5O2 with (010) faces, at its crystal's own lattice, bare", "what_changes": "the thickness", "about": "These values are gathered from the members' own records, and the series may have further members that aren't given here. A pair of members is compared in the methods that have both. The methods disagree on it if two put it in opposite orders, each by more than any stated margin, and it's otherwise too close to tell if one is within that margin. Signs are counted likewise. A percentage is null where the mean size is within the margin. Agreement between methods doesn't show that they're right.", "quantities": [{"quantity": "the mean surface energy of its two faces, in J/m²", "methods_and_checks": ["Single points, in VASP unless another code is named, on r²SCAN+rVV10 structures that the learned potential PET-MAD searched, at 0 K with static nuclei. One-shot HSE06 is HSE06's energy and levels on r²SCAN+rVV10's orbitals, without self-consistency. r²SCAN+rVV10's bare surface energies, as means over Wulff shapes, against 17 measured on oxides, nearly all by calorimetry on powders: 28% off on average (our mark is 25%), and 7 are too large in size; the changes between them are 79% off (mark 50%), and 37 of 49 go the right way. This missed our marks. The measurements disagree too: monoclinic ZrO2 has 3.45 J/m² by its heat of solution (Radha et al., 2009), and 1.93 by that of adsorbing water (Drazin and Castro, 2015). r²SCAN+rVV10's shifts of the outer atoms, against 18 from diffraction on TiO2, Al2O3, MgO and ZnO: 64% off on average (our mark is 40%), and 12 are too large in size; 16 of 18 have the right sign. This missed our marks. A search with twice the effort, from another seed, found a lower form, by over 0.02 J/m², in 0 of 40 bare films that keep their phase. The largest gain was 0.00 J/m², or 0% of their mean surface energy. The records give the forms so found, but a film with no such start may have missed as much."], "members": [{"member": "2 layers", "note": "A film that we count as having left this phase is 1.29 J/m² lower in r²SCAN+rVV10. Any faces with which it leaves its phase are passed over, so its faces needn't be those that it has at other thicknesses.", "r²SCAN+rVV10": 2.419, "r²SCAN": 2.192, "PBEsol": 2.071, "LDA": 2.337, "one-shot HSE06": 2.055, "HSE06": 2.051}, {"member": "3 layers", "note": "A film that we count as having left this phase is 0.44 J/m² lower in r²SCAN+rVV10. Any faces with which it leaves its phase are passed over, so its faces needn't be those that it has at other thicknesses.", "r²SCAN+rVV10": 2.383, "r²SCAN": 2.142, "PBEsol": 2.031, "LDA": 2.295, "one-shot HSE06": 1.997, "HSE06": 1.993}, {"member": "4 layers", "note": "It has left its phase, as it was cut. The levels' k-mesh misses the film's lowest empty level, so its electron affinity and gap aren't given."}, {"member": "5 layers", "note": "It narrowly fails our marks itself, but is counted as keeping its phase, since it has a thicker film's faces.", "r²SCAN+rVV10": 1.692, "r²SCAN": 1.474, "PBEsol": 1.402, "LDA": 1.646, "one-shot HSE06": 1.369, "HSE06": 1.368}, {"member": "6 layers", "r²SCAN+rVV10": 1.688, "r²SCAN": 1.465, "PBEsol": 1.396, "LDA": 1.647, "one-shot HSE06": 1.356, "HSE06": 1.355}, {"member": "7 layers", "r²SCAN+rVV10": 1.716, "r²SCAN": 1.495, "PBEsol": 1.423, "LDA": 1.672, "one-shot HSE06": 1.389, "HSE06": 1.388}, {"member": "8 layers", "r²SCAN+rVV10": 1.709, "r²SCAN": 1.486, "PBEsol": 1.415, "LDA": 1.665, "one-shot HSE06": 1.379, "HSE06": 1.378}, {"member": "12 layers", "r²SCAN+rVV10": 1.71, "r²SCAN": 1.486, "PBEsol": 1.416, "LDA": 1.667, "one-shot HSE06": 1.38}], "agreement": {"margin": 0.02, "all methods": {"on_each_member's_sign": {"agree": 7, "disagree": 0}, "on_each_pair's_order": {"agree": 12, "disagree": 0, "too_close_to_tell": 9}}, "r²SCAN against r²SCAN+rVV10": {"on_each_member's_sign": {"agree": 7, "disagree": 0}, "on_each_pair's_order": {"agree": 15, "disagree": 0, "too_close_to_tell": 6}, "mean_difference": -0.225, "mean_absolute_difference_as_percent_of_the_mean_size": 11.8, "mean_absolute_difference_in_changes_between_members_as_percent_of_their_mean_size": 2.3}, "PBEsol against r²SCAN+rVV10": {"on_each_member's_sign": {"agree": 7, "disagree": 0}, "on_each_pair's_order": {"agree": 13, "disagree": 0, "too_close_to_tell": 8}, "mean_difference": -0.309, "mean_absolute_difference_as_percent_of_the_mean_size": 16.2, "mean_absolute_difference_in_changes_between_members_as_percent_of_their_mean_size": 8.3}, "LDA against r²SCAN+rVV10": {"on_each_member's_sign": {"agree": 7, "disagree": 0}, "on_each_pair's_order": {"agree": 13, "disagree": 0, "too_close_to_tell": 8}, "mean_difference": -0.0554, "mean_absolute_difference_as_percent_of_the_mean_size": 2.9, "mean_absolute_difference_in_changes_between_members_as_percent_of_their_mean_size": 6.2}, "one-shot HSE06 against r²SCAN+rVV10": {"on_each_member's_sign": {"agree": 7, "disagree": 0}, "on_each_pair's_order": {"agree": 14, "disagree": 0, "too_close_to_tell": 7}, "mean_difference": -0.342, "mean_absolute_difference_as_percent_of_the_mean_size": 18.0, "mean_absolute_difference_in_changes_between_members_as_percent_of_their_mean_size": 7.4}, "HSE06 against r²SCAN+rVV10": {"on_each_member's_sign": {"agree": 6, "disagree": 0}, "on_each_pair's_order": {"agree": 11, "disagree": 0, "too_close_to_tell": 4}, "mean_difference": -0.346, "mean_absolute_difference_as_percent_of_the_mean_size": 17.9, "mean_absolute_difference_in_changes_between_members_as_percent_of_their_mean_size": 7.9}}}, {"quantity": "the film's energy over the compound's usual crystal, in meV per cation", "methods_and_checks": ["Single points, in VASP unless another code is named, on r²SCAN+rVV10 structures that the learned potential PET-MAD searched, at 0 K with static nuclei. One-shot HSE06 is HSE06's energy and levels on r²SCAN+rVV10's orbitals, without self-consistency. r²SCAN+rVV10's bare surface energies, as means over Wulff shapes, against 17 measured on oxides, nearly all by calorimetry on powders: 28% off on average (our mark is 25%), and 7 are too large in size; the changes between them are 79% off (mark 50%), and 37 of 49 go the right way. This missed our marks. The measurements disagree too: monoclinic ZrO2 has 3.45 J/m² by its heat of solution (Radha et al., 2009), and 1.93 by that of adsorbing water (Drazin and Castro, 2015). r²SCAN+rVV10's shifts of the outer atoms, against 18 from diffraction on TiO2, Al2O3, MgO and ZnO: 64% off on average (our mark is 40%), and 12 are too large in size; 16 of 18 have the right sign. This missed our marks. A search with twice the effort, from another seed, found a lower form, by over 0.02 J/m², in 0 of 40 bare films that keep their phase. The largest gain was 0.00 J/m², or 0% of their mean surface energy. The records give the forms so found, but a film with no such start may have missed as much."], "members": [{"member": "2 layers", "note": "A film that we count as having left this phase is 1.29 J/m² lower in r²SCAN+rVV10. Any faces with which it leaves its phase are passed over, so its faces needn't be those that it has at other thicknesses.", "r²SCAN+rVV10": 2005.5, "r²SCAN": 1816.7, "PBEsol": 1716.7, "LDA": 1936.9, "one-shot HSE06": 1703.4, "HSE06": 1700.2}, {"member": "3 layers", "note": "A film that we count as having left this phase is 0.44 J/m² lower in r²SCAN+rVV10. Any faces with which it leaves its phase are passed over, so its faces needn't be those that it has at other thicknesses.", "r²SCAN+rVV10": 1317.1, "r²SCAN": 1183.7, "PBEsol": 1122.1, "LDA": 1268.3, "one-shot HSE06": 1103.5, "HSE06": 1101.2}, {"member": "4 layers", "note": "It has left its phase, as it was cut. The levels' k-mesh misses the film's lowest empty level, so its electron affinity and gap aren't given.", "r²SCAN+rVV10": 613.4, "r²SCAN": 520.1, "PBEsol": 500.0, "LDA": 610.4, "one-shot HSE06": 475.7, "HSE06": 475.8}, {"member": "5 layers", "note": "It narrowly fails our marks itself, but is counted as keeping its phase, since it has a thicker film's faces.", "r²SCAN+rVV10": 561.1, "r²SCAN": 488.8, "PBEsol": 465.0, "LDA": 545.7, "one-shot HSE06": 453.8, "HSE06": 453.7}, {"member": "6 layers", "r²SCAN+rVV10": 466.4, "r²SCAN": 404.7, "PBEsol": 385.7, "LDA": 455.2, "one-shot HSE06": 374.6, "HSE06": 374.4}, {"member": "7 layers", "r²SCAN+rVV10": 406.5, "r²SCAN": 354.1, "PBEsol": 337.0, "LDA": 396.1, "one-shot HSE06": 329.0, "HSE06": 328.8}, {"member": "8 layers", "r²SCAN+rVV10": 354.1, "r²SCAN": 307.9, "PBEsol": 293.2, "LDA": 344.9, "one-shot HSE06": 285.7, "HSE06": 285.5}, {"member": "12 layers", "r²SCAN+rVV10": 236.3, "r²SCAN": 205.3, "PBEsol": 195.6, "LDA": 230.3, "one-shot HSE06": 190.7}], "agreement": {"margin": 3.0, "all methods": {"on_each_member's_sign": {"agree": 8, "disagree": 0}, "on_each_pair's_order": {"agree": 28, "disagree": 0}}, "r²SCAN against r²SCAN+rVV10": {"on_each_member's_sign": {"agree": 8, "disagree": 0}, "on_each_pair's_order": {"agree": 28, "disagree": 0}, "mean_difference": -84.9, "mean_absolute_difference_as_percent_of_the_mean_size": 11.4, "mean_absolute_difference_in_changes_between_members_as_percent_of_their_mean_size": 9.3}, "PBEsol against r²SCAN+rVV10": {"on_each_member's_sign": {"agree": 8, "disagree": 0}, "on_each_pair's_order": {"agree": 28, "disagree": 0}, "mean_difference": -118.0, "mean_absolute_difference_as_percent_of_the_mean_size": 15.9, "mean_absolute_difference_in_changes_between_members_as_percent_of_their_mean_size": 14.3}, "LDA against r²SCAN+rVV10": {"on_each_member's_sign": {"agree": 8, "disagree": 0}, "on_each_pair's_order": {"agree": 28, "disagree": 0}, "mean_difference": -21.6, "mean_absolute_difference_as_percent_of_the_mean_size": 2.9, "mean_absolute_difference_in_changes_between_members_as_percent_of_their_mean_size": 3.9}, "one-shot HSE06 against r²SCAN+rVV10": {"on_each_member's_sign": {"agree": 8, "disagree": 0}, "on_each_pair's_order": {"agree": 28, "disagree": 0}, "mean_difference": -130.0, "mean_absolute_difference_as_percent_of_the_mean_size": 17.5, "mean_absolute_difference_in_changes_between_members_as_percent_of_their_mean_size": 15.2}, "HSE06 against r²SCAN+rVV10": {"on_each_member's_sign": {"agree": 7, "disagree": 0}, "on_each_pair's_order": {"agree": 21, "disagree": 0}, "mean_difference": -143.0, "mean_absolute_difference_as_percent_of_the_mean_size": 17.5, "mean_absolute_difference_in_changes_between_members_as_percent_of_their_mean_size": 14.9}}}, {"quantity": "the film's gap, in eV", "methods_and_checks": ["Single points, in VASP unless another code is named, on r²SCAN+rVV10 structures that the learned potential PET-MAD searched, at 0 K with static nuclei. One-shot HSE06 is HSE06's energy and levels on r²SCAN+rVV10's orbitals, without self-consistency. The crystals' ionisation energies in HSE06, one-shot or self-consistent, against 9 from photoemission on oxides and GaN: 7% off on average (our mark is 10%), and 3 are too large in size; the changes between them are 71% off (mark 50%), and 24 of 27 go the right way. This missed our marks. A search with twice the effort, from another seed, found a lower form, by over 0.02 J/m², in 0 of 40 bare films that keep their phase. The largest gain was 0.00 J/m², or 0% of their mean surface energy. The records give the forms so found, but a film with no such start may have missed as much. One-shot gaps are wider than self-consistent ones by 10% in TiO2, 32% in CeO2, and within 5% of them in our other compounds that had both."], "members": [{"member": "2 layers", "note": "A film that we count as having left this phase is 1.29 J/m² lower in r²SCAN+rVV10. Any faces with which it leaves its phase are passed over, so its faces needn't be those that it has at other thicknesses.", "r²SCAN+rVV10": 3.64, "one-shot HSE06": 4.78, "HSE06": 4.69}, {"member": "3 layers", "note": "A film that we count as having left this phase is 0.44 J/m² lower in r²SCAN+rVV10. Any faces with which it leaves its phase are passed over, so its faces needn't be those that it has at other thicknesses.", "r²SCAN+rVV10": 4.07, "one-shot HSE06": 5.27, "HSE06": 5.16}, {"member": "4 layers", "note": "It has left its phase, as it was cut. The levels' k-mesh misses the film's lowest empty level, so its electron affinity and gap aren't given."}, {"member": "5 layers", "note": "It narrowly fails our marks itself, but is counted as keeping its phase, since it has a thicker film's faces.", "r²SCAN+rVV10": 3.71, "one-shot HSE06": 4.88, "HSE06": 4.79}, {"member": "6 layers", "r²SCAN+rVV10": 4.12, "one-shot HSE06": 5.33, "HSE06": 5.24}, {"member": "7 layers", "r²SCAN+rVV10": 4.08, "one-shot HSE06": 5.29, "HSE06": 5.2}, {"member": "8 layers", "r²SCAN+rVV10": 4.05, "one-shot HSE06": 5.25, "HSE06": 5.16}, {"member": "12 layers", "r²SCAN+rVV10": 4.03, "one-shot HSE06": 5.23}], "agreement": {"margin": 0.05, "all methods": {"on_each_member's_sign": {"agree": 7, "disagree": 0}, "on_each_pair's_order": {"agree": 13, "disagree": 0, "too_close_to_tell": 8}}, "one-shot HSE06 against r²SCAN+rVV10": {"on_each_member's_sign": {"agree": 7, "disagree": 0}, "on_each_pair's_order": {"agree": 13, "disagree": 0, "too_close_to_tell": 8}, "mean_difference": 1.19, "mean_absolute_difference_as_percent_of_the_mean_size": 30.1, "mean_absolute_difference_in_changes_between_members_as_percent_of_their_mean_size": 13.1}, "HSE06 against r²SCAN+rVV10": {"on_each_member's_sign": {"agree": 6, "disagree": 0}, "on_each_pair's_order": {"agree": 10, "disagree": 0, "too_close_to_tell": 5}, "mean_difference": 1.09, "mean_absolute_difference_as_percent_of_the_mean_size": 27.8, "mean_absolute_difference_in_changes_between_members_as_percent_of_their_mean_size": 13.9}}}, {"quantity": "the crystal's ionisation energy through the film's faces, as their mean, in eV", "methods_and_checks": ["Single points, in VASP unless another code is named, on r²SCAN+rVV10 structures that the learned potential PET-MAD searched, at 0 K with static nuclei. One-shot HSE06 is HSE06's energy and levels on r²SCAN+rVV10's orbitals, without self-consistency. The crystals' ionisation energies in HSE06, one-shot or self-consistent, against 9 from photoemission on oxides and GaN: 7% off on average (our mark is 10%), and 3 are too large in size; the changes between them are 71% off (mark 50%), and 24 of 27 go the right way. This missed our marks. A search with twice the effort, from another seed, found a lower form, by over 0.02 J/m², in 0 of 40 bare films that keep their phase. The largest gain was 0.00 J/m², or 0% of their mean surface energy. The records give the forms so found, but a film with no such start may have missed as much. One-shot gaps are wider than self-consistent ones by 10% in TiO2, 32% in CeO2, and within 5% of them in our other compounds that had both."], "members": [{"member": "2 layers", "note": "A film that we count as having left this phase is 1.29 J/m² lower in r²SCAN+rVV10. Any faces with which it leaves its phase are passed over, so its faces needn't be those that it has at other thicknesses.", "r²SCAN+rVV10": 7.58, "one-shot HSE06": 8.33, "HSE06": 8.34}, {"member": "3 layers", "note": "A film that we count as having left this phase is 0.44 J/m² lower in r²SCAN+rVV10. Any faces with which it leaves its phase are passed over, so its faces needn't be those that it has at other thicknesses.", "r²SCAN+rVV10": 7.69, "one-shot HSE06": 8.42, "HSE06": 8.42}, {"member": "4 layers", "note": "It has left its phase, as it was cut. The levels' k-mesh misses the film's lowest empty level, so its electron affinity and gap aren't given."}, {"member": "5 layers", "note": "It narrowly fails our marks itself, but is counted as keeping its phase, since it has a thicker film's faces.", "r²SCAN+rVV10": 8.14, "one-shot HSE06": 8.87, "HSE06": 8.88}, {"member": "6 layers", "r²SCAN+rVV10": 8.16, "one-shot HSE06": 8.89, "HSE06": 8.91}, {"member": "7 layers", "r²SCAN+rVV10": 8.17, "one-shot HSE06": 8.9, "HSE06": 8.91}, {"member": "8 layers", "r²SCAN+rVV10": 8.15, "one-shot HSE06": 8.89, "HSE06": 8.9}, {"member": "12 layers", "r²SCAN+rVV10": 8.14, "one-shot HSE06": 8.87}], "agreement": {"margin": 0.05, "all methods": {"on_each_member's_sign": {"agree": 7, "disagree": 0}, "on_each_pair's_order": {"agree": 11, "disagree": 0, "too_close_to_tell": 10}}, "one-shot HSE06 against r²SCAN+rVV10": {"on_each_member's_sign": {"agree": 7, "disagree": 0}, "on_each_pair's_order": {"agree": 11, "disagree": 0, "too_close_to_tell": 10}, "mean_difference": 0.734, "mean_absolute_difference_as_percent_of_the_mean_size": 9.2, "mean_absolute_difference_in_changes_between_members_as_percent_of_their_mean_size": 2.9}, "HSE06 against r²SCAN+rVV10": {"on_each_member's_sign": {"agree": 6, "disagree": 0}, "on_each_pair's_order": {"agree": 9, "disagree": 0, "too_close_to_tell": 6}, "mean_difference": 0.745, "mean_absolute_difference_as_percent_of_the_mean_size": 9.3, "mean_absolute_difference_in_changes_between_members_as_percent_of_their_mean_size": 4.3}}}, {"quantity": "the mean surface stress, in N/m", "methods_and_checks": ["Single points, in VASP unless another code is named, on r²SCAN+rVV10 structures that the learned potential PET-MAD searched, at 0 K with static nuclei. One-shot HSE06 is HSE06's energy and levels on r²SCAN+rVV10's orbitals, without self-consistency. It hasn't been checked against measurements. A search with twice the effort, from another seed, found a lower form, by over 0.02 J/m², in 0 of 40 bare films that keep their phase. The largest gain was 0.00 J/m², or 0% of their mean surface energy. The records give the forms so found, but a film with no such start may have missed as much."], "members": [{"member": "2 layers", "note": "A film that we count as having left this phase is 1.29 J/m² lower in r²SCAN+rVV10. Any faces with which it leaves its phase are passed over, so its faces needn't be those that it has at other thicknesses.", "r²SCAN+rVV10": 0.55}, {"member": "3 layers", "note": "A film that we count as having left this phase is 0.44 J/m² lower in r²SCAN+rVV10. Any faces with which it leaves its phase are passed over, so its faces needn't be those that it has at other thicknesses.", "r²SCAN+rVV10": -0.26}, {"member": "4 layers", "note": "It has left its phase, as it was cut. The levels' k-mesh misses the film's lowest empty level, so its electron affinity and gap aren't given."}, {"member": "5 layers", "note": "It narrowly fails our marks itself, but is counted as keeping its phase, since it has a thicker film's faces.", "r²SCAN+rVV10": 2.6}, {"member": "6 layers", "r²SCAN+rVV10": 2.83}, {"member": "7 layers", "r²SCAN+rVV10": 2.9}, {"member": "8 layers", "r²SCAN+rVV10": 2.78}, {"member": "12 layers", "r²SCAN+rVV10": 2.83}]}]}